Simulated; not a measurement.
{"formula": "YbPt2", "space_group": "Fd-3m", "property": "electric field gradients and quadrupole couplings", "method": {"name": "r²SCAN", "program": "dft", "known_error": "These runs use's own PAW data, which differ from the ground state's."}, "notes": ["The gradients are for atoms at rest. Vzz is the tensor's principal value of largest size.", "Spin–orbit coupling is left out, which can move the gradients at and beside Yb and Pt. In our tests it moved some heavy elements' by next to nothing, and Bi's in Bi₂Se₃ by over half.", "We haven't compared a gradient at Pt with measurement, so the known error doesn't cover it.", "The remaining notes are on the crystal's structure and ground state.", "r²SCAN binds trivalent Yb too weakly, by about 0.6 eV for each Yb atom beyond its usual error, and divalent YbCl₂ by 0.4, in our tests against measurement. It also puts Yb's filled 4f levels too high, which narrows the gap of a compound of divalent Yb or closes it."], "caution": "The crystal's structure or ground state is in some doubt; see the notes after the results.", "structure": {"origin_choice": 2, "cell": {"a": 7.617}, "sites": [["Yb", "8a", 0.125, 0.125, 0.125], ["Pt", "16d", 0.5, 0.5, 0.5]], "relaxed_in": "r²SCAN", "starting_structure": "a measured one from the Crystallography Open Database"}, "values": {"sites": {"Yb": {"Vzz_1e21_V_per_m2": 0.0}, "Pt": {"Vzz_1e21_V_per_m2": -23.5, "asymmetry": 0.0, "Vzz_axis": "along ⟨111⟩"}}}, "ground_state": {"method": "r²SCAN", "program": "dft", "energy_above_hull_meV_per_atom": 0, "magnetic_order": "none"}, "notes_on_the_results": {"notes": ["Among the atoms of Pt, Vzz lies along 4 different directions.", "By Löwdin's projections in the DFT code, Pt's d orbitals hold 8.96 electrons, and dxy + dx²−y² − (dxz + dyz)/2 − dz² is +0.13, with z along the axis of Vzz. These counts move charge from anions to cations, so they compare only between sites with like neighbours, and to about 0.03 electron. A positive imbalance makes Vzz more positive, but uneven p orbitals, which aren't counted, often outweigh it.", "The gradient at Pt is what is left of large parts that cancel.", "The remaining notes are on the crystal's structure and ground state.", "Learned potentials relaxed some other structures of this formula and put them higher, and DFT didn't calculate them, so one may still be lower.", "Spin–orbit coupling takes the ground state's density of states at the Fermi level from 1.18 to 1.97 per eV per atom. So large a change may come from a sharp peak, and is then unreliable."]}, "run_times": {"this_property": ["r²SCAN single point with electric field gradients (6 atoms, 15×15×15 k-mesh): 30 s on 4 vCPUs (Intel Xeon).", "r²SCAN single point with electric field gradients on a coarser k-mesh as a check (6 atoms, 12×12×12 k-mesh): 12 s on 4 vCPUs (Intel Xeon).", "r²SCAN single point (6 atoms, 9×9×9 k-mesh): 12 s on 4 vCPUs (AMD EPYC).", "Together these used 3.6 vCPU-minutes."]}}